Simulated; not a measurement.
{"formula": "PtSnSe4", "space_group": "C2/m", "property": "Mössbauer parameters", "of": {"nucleus": "119Sn"}, "method": {"name": "r²SCAN+rVV10", "program": "dft", "known_error": "In our tests its isomer shifts missed 27 measured ones by 0.12 mm/s on average, and its splittings were typically a quarter off, and too large for tin(II)."}, "notes": ["The parameters are for atoms at rest. Velocities are for the γ ray of 23.87 keV. The splitting has the sign of eQVzz, for the excited level's tabulated quadrupole moment Q of −132 mb (Stone, IAEA, INDC(NDS)-0833, 2021).", "The isomer shift is against CaSnO₃ or SnO₂, from the density at the nucleus by a straight line that is fitted to the measured shifts of 27 sites. How well it ranks similar crystals hasn't been tested.", "Spin–orbit coupling is left out, which can move the gradients at and beside Pt and Sn. In our tests it moved some heavy elements' by next to nothing, and Bi's in Bi₂Se₃ by over half."], "caution": "The crystal's structure or ground state is in some doubt; see the notes after the results.", "structure": {"cell": {"a": 11.817, "b": 3.775, "c": 6.51, "beta": 100.85}, "sites": [["Pt", "2a", 0, 0, 0], ["Sn", "2d", 0, 0.5, 0.5], ["Se", "4i", 0.129, 0, 0.3553], ["Se", "4i", 0.3808, 0, 0.1054]], "relaxed_in": "r²SCAN+rVV10", "starting_structure": "a calculated one from the Open Quantum Materials Database"}, "values": {"sites": {"Sn": {"isomer_shift_mm_per_s": 1.56, "quadrupole_splitting_mm_per_s": 0.36, "Vzz_1e21_V_per_m2": -3.98, "asymmetry": 0.75, "Vzz_axis": "at 37° to its shortest bond (to Se)"}}}, "ground_state": {"method": "r²SCAN+rVV10", "program": "dft", "energy_above_hull_meV_per_atom": 7, "magnetic_order": "none"}, "notes_on_the_results": {"notes": ["By Löwdin's projections, Sn's valence shell holds 1.30 s and 2.07 p electrons, of which the p orbital along the axis of Vzz holds 0.71 electrons, and the two across it 0.68 each on average. These counts move charge from anions to cations, so they compare only between sites with like neighbours, and to about 0.03 electron. In our tests an imbalance of under 0.2 electron followed the gradient poorly. In a few test crystals an s electron was worth about +3.6 mm/s of shift, and a p electron −0.4.", "The remaining notes are on the crystal's structure and ground state.", "The crystal's relaxation began in space group P-1 with 6 atoms in the primitive cell, and ended within 0.03 Å of the higher symmetry of space group C2/m.", "The crystal lies 7 meV per atom above another structure of this formula, one from our own calculations in space group P-1.", "At its size, the gap in r²SCAN+rVV10 is typically 20 to 40% too narrow, by our tests, and can be under half the real one."]}, "run_times": {"this_property": ["r²SCAN+rVV10 single point with electric field gradients (6 atoms, 288 k-points): 18 s on 4 vCPUs (AMD EPYC).", "r²SCAN+rVV10 single point (6 atoms, 288 k-points): 24 s on 4 vCPUs (AMD EPYC).", "Together these used 2.8 vCPU-minutes."]}}